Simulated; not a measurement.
{"formula": "Zr5Si3", "space_group": "P6_3/mcm", "property": "sound speeds, the Debye temperature, and rough estimates of the thermal conductivity", "method": {"name": "Christoffel's equation for sound, starting from the crystal as relaxed in BLYP", "program": "dft", "run_in": "BLYP", "by_quantity": ["Debye temperature, longitudinal speed of sound, transverse speed of sound: BLYP, from the elastic constants"], "in_general": "The elastic constants, from strained cells in the ground state's own method, give the speeds and the Debye temperature. Cahill's model gives the conductivity of a glass, and Slack's formula a rough one for the crystal, with no scattering calculated and the anharmonicity guessed from Poisson's ratio. In our test on 51 measured crystals, with r²SCAN's elastic constants, Slack's was typically off by a factor of 2.6, either way. The ground state's own program gives the stresses. Our own scripts fit the elastic constants to them, and apply the published formulas."}, "values": {"longitudinal_sound_speed_of_a_polycrystal_in_km/s": 6.11, "shear_sound_speed_of_a_polycrystal_in_km/s": 3.54, "Debye_mean_of_the_sound_speeds_in_km/s": 3.92, "highest_sound_speed_in_any_direction_in_km/s": 6.34, "lowest_sound_speed_in_any_direction_in_km/s": 3.35, "acoustic_impedance_of_a_polycrystal_in_MRayl": 34.1, "Debye_temperature_from_the_elastic_constants_in_K": 429, "least_lattice_thermal_conductivity_at_300_K_by_Cahill's_model_in_W/(m_K)": 0.88, "lattice_thermal_conductivity_at_300_K_by_Slack's_formula_in_W/(m_K)": null}, "structure": {"cell": {"a": 8.093, "c": 5.667}, "sites": [["Zr", "4d", "1/3", "2/3", 0], ["Zr", "6g", 0.255, 0, 0.25], ["Si", "6g", 0.6139, 0, 0.25]], "relaxed_in": "BLYP", "starting_structure": "a measured one from the Crystallography Open Database"}, "notes_on_the_results": {"notes": ["Sound, from the elastic constants by the DFT code's BLYP: in a polycrystal 6.11 km/s lengthwise and 3.54 in shear, from a bulk modulus of 115 GPa, a shear modulus of 69.8 GPa and a density of 5.58 g/cm³. Its acoustic impedance is 34.1 MRayl.", "The three waves' speeds in km/s are 6.34, 3.55 and 3.35 along a; 6.13, 3.35 and 3.35 along c. Over all directions they range from 3.35 to 6.34.", "Debye temperature: 429 K, from a mean speed of 3.92 km/s, which is over the single crystal's directions and weights the slowest waves most.", "Cahill's model gives 0.88 W/(m K) at 300 K for the conductivity that its lattice would have as a glass, which is roughly the least that it could have.", "In BLYP it is a metal, whose electrons carry and scatter heat, so Slack's estimate is left out."]}, "run_times": {"this_calculation": ["BLYP relaxation in a fixed cell for the elastic constants, 4 runs (16 atoms, 972 k-points): from 14 s (3 steps) to 1.8 min (5 steps) on 16 vCPUs, summing to 3.4 min."]}}